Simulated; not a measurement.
{"formula": "ScPd2Au8", "space_group": "C2/m", "property": "Bader charges", "method": {"name": "r²SCAN, with Bader's analysis of the density", "program": "our DFT code", "known_error": "In our tests on over 100 crystals, our DFT code's and VASP's mean charges of an element differed by 0.01 e in the median, and by about 0.3 e at most, in perchlorates, where our DFT code's match a calculation with all the electrons."}, "notes": ["Sites are numbered by element in the order of the structure's list, and are given only where an element's atoms differ by 0.05 e or more.", "A Bader charge is not an oxidation state: in a salt it's usually smaller, and in an alloy it also counts how the atoms share the space.", "Our own script averages the atoms' charges, and gives any maximum of the density on a bond between two like atoms of a non-metal or metalloid to those atoms.", "Electrons between the atoms, as in an electride, count as an atom's unless the density has a maximum there.", "The values leave out spin–orbit coupling."], "values": {"mean_charges_e": {"Sc": 1.75, "Pd": 0.05, "Au": -0.23}, "charges_of_unlike_sites_e": {"Au1": -0.18, "Au2": -0.17, "Au3": -0.28, "Au4": -0.29}, "mean_basin_volumes_Å3": {"Sc": 9.9, "Pd": 15.6, "Au": 18.4}}, "structure": {"cell": {"a": 14.797, "b": 4.068, "c": 6.474, "beta": 104.8}, "sites": [["Sc", "2a", 0, 0, 0], ["Pd", "4i", 0.2752, 0, 0.3674], ["Au", "4i", 0.094, 0, 0.45], ["Au", "4i", 0.1819, 0, 0.9119], ["Au", "4i", 0.362, 0, 0.8143], ["Au", "4i", 0.4532, 0, 0.2714]], "relaxed_in": "r²SCAN", "starting_structure": "a calculated one from the Alexandria database"}, "ground_state": {"method": "r²SCAN", "program": "our DFT code", "energy_above_hull_meV_per_atom": 23, "magnetic_order": "none"}, "run_times": {"this_property": ["Our DFT code, r²SCAN single point with Bader charges (11 atoms, 540 k-points): 18 s on 16 vCPUs (AMD EPYC)."]}}